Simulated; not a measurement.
{"material": "amorphous Al₄₇Si₃₅Ba₁₈ oxide", "nominal_atomic_percent": {"Al": 18.18, "Ba": 6.96, "O": 61.32, "Si": 13.54}, "how_its_cells_were_made": "The learned potential PET-MAD-S 1.6 cooled 6 melts of about 100 atoms (starting temperature 4000 to 4400 K) at 89 to 96 K/ps, with its pressure corrected to DFT's, to 45% of their starting temperature, and then to 300 K in a few ps. VASP, in r²SCAN+rVV10 without spin, then relaxed each glass's atoms and volume at 0 K. Springs kept the hot anions from pairing. So fast a quench leaves more disorder than a real glass has, and the composition may really crystallise or unmix.", "cell": "Number 3 of 6. One cell's values scatter about the glass's.", "atoms_in_the_cell": {"Al": 18, "Ba": 7, "O": 60, "Si": 13}, "structure": {"method": "A learned potential's quench, last relaxed in r²SCAN+rVV10 by our DFT code.", "cubic_cell_side_angstrom": 10.958, "positions_angstrom": {"Al": [[2.99, 4.93, 7.3], [5.27, 6.77, 5.82], [9.13, 8.53, 7.8], [0.28, 10.55, 8.86], [7.24, 1.36, 4.89], [6.41, 4.8, 9.54], [8.67, 5.24, 8.18], [7.2, 5.11, 3.48], [8.34, 0.87, 1.17], [2.28, 0.31, 4.79], [7.91, 7.44, 10.43], [6.68, 9.73, 10.01], [9.87, 3.76, 10.76], [6.7, 9.33, 6.1], [4.67, 9.1, 3.45], [4.71, 8.48, 0.45], [0.89, 7.38, 2.42], [6.08, 4.22, 6.35]], "Ba": [[0.52, 2.8, 7.74], [8.47, 9.06, 3.25], [3.58, 9.36, 8.11], [0.39, 7.29, 9.81], [3.46, 1.4, 10.46], [10.94, 6.51, 5.73], [3.59, 4.21, 3.94]], "O": [[8.2, 8.76, 9.3], [8.79, 0.71, 4.31], [9.75, 10.83, 1.6], [2.45, 5.81, 8.75], [7.5, 1.69, 8.44], [4.87, 10.02, 10.49], [10.82, 2.02, 3.04], [3.46, 7.54, 10.45], [7.77, 5.87, 9.75], [9.26, 7.38, 0.61], [1.72, 7.33, 3.92], [0.7, 3.85, 10.7], [6.46, 8.2, 0.05], [1.3, 0.72, 1.28], [2.27, 7.82, 6.46], [1.82, 4.69, 6.05], [9.49, 4.8, 1.13], [5.66, 8.11, 6.82], [4.44, 10.65, 2.6], [6.17, 9.27, 4.41], [7.03, 10.87, 1.96], [1.28, 6.03, 1.33], [6.38, 5.51, 5.03], [1.8, 0.39, 8.7], [0.75, 9.04, 1.9], [6.7, 0.31, 6.22], [6.31, 3.61, 10.78], [6.94, 4.51, 7.86], [9.88, 0.69, 8.58], [4.18, 7.39, 4.59], [5.24, 1.91, 1.42], [7.47, 2.96, 5.68], [8.38, 8.91, 6.26], [9.28, 2.06, 10.72], [9.31, 4.67, 6.57], [0.49, 0.27, 4.91], [9.64, 4.12, 9.09], [10.79, 9.1, 7.99], [1.91, 3.37, 1.93], [4.44, 8.08, 2.08], [10.12, 2.55, 5.45], [5.94, 1.48, 3.83], [4.98, 5.69, 9.43], [10.25, 6.82, 2.93], [9.49, 6.8, 7.95], [3.16, 4.81, 0.13], [2.46, 1.56, 3.56], [0.28, 9.93, 10.51], [4.91, 2.94, 5.96], [8.74, 4.42, 3.99], [3.01, 1.07, 6.18], [6.02, 4.23, 2.51], [4.9, 1.3, 8.0], [3.03, 9.62, 4.58], [7.78, 2.43, 1.76], [6.33, 10.17, 8.32], [7.8, 0.16, 10.47], [3.18, 3.2, 7.93], [4.56, 5.39, 6.64], [7.76, 6.43, 2.49]], "Si": [[10.3, 1.28, 4.41], [8.92, 3.69, 5.39], [2.72, 8.03, 4.97], [0.26, 10.35, 1.09], [6.39, 3.12, 1.36], [8.66, 1.18, 9.48], [1.36, 1.89, 2.44], [3.54, 5.99, 9.97], [6.4, 0.71, 7.77], [9.21, 6.23, 1.79], [3.93, 2.13, 6.95], [5.67, 0.68, 2.47], [1.68, 4.56, 0.79]]}}, "density": {"method": "The volume that VASP's r²SCAN+rVV10 gave after the learned potential's quench.", "known_error": "It was 4% from the measured density (root mean square) in 45 oxide glasses and dense films.", "g_per_cm3": 3.5}, "thermal_conductivity": {"method": "Calculated by the harmonic theory of Allen and Feldman, in r²SCAN+rVV10 without spin, by our plane-wave PAW DFT code. That relaxed the cell's atoms again at its volume, to 0.003 eV/Å, and found its force constants by perturbation theory, at 500 eV and Γ. They were interpolated to 4×4×4 wavevectors, with the long-ranged forces of the Born charges. A mode's diffusivity sums its couplings to the others by the heat flux, and we gave that sum's delta function a Gaussian's standard deviation of 1.4 meV, which is four spacings of the lower half of the modes. The modes have Bose–Einstein statistics, and the structure is frozen at every temperature. Anharmonicity, the long free paths of sound waves, any electrons' heat and a film's interfaces are left out.", "known_error": "It usually reads low, and it failed its check on films. For about 55 bulk oxide glasses at room temperature, it gave a median 0.8 of the measured value, and 0.65 to 1.1 for eight in ten. About a quarter of those were measured as diffusivities, which we multiplied by our own heat capacities. For 19 oxide and nitride films the median was 0.8 too, but that range was 0.5 to 1.6, and it predicted the changes between one laboratory's films no better than assuming none. In–Zn and In–Ga–Zn oxides read 0.45 to 0.75, and no oxide of Hf or Zr could be checked. Other temperatures are nearly unchecked, and the cold values can be much lower still, as Si₃N₄'s was at 100 K.", "at_300_k_w_per_m_k": 0.868, "along_x_y_and_z_at_300_k_w_per_m_k": [0.768, 0.98, 0.855], "by_temperature_w_per_m_k": {"100 K": 0.413, "150 K": 0.588, "200 K": 0.713, "250 K": 0.802, "300 K": 0.868, "400 K": 0.955, "500 K": 1.01, "600 K": 1.04}}, "dielectric_response": {"method": "Perturbation theory in r²SCAN+rVV10 by our DFT code, on a shifted 2×2×2 mesh, with the ions' part from the harmonic modes at Γ. One soft mode can dominate that part in a cell.", "known_error": "These weren't themselves checked against measurements. In 356 oxide cells both constants were a median 2% above those of a method in VASP, whose static constant erred by about 25% against measured oxides. That one was 1.6 to 1.8 times too high for five of nine films with much La or Zr, and only 0.4 to 0.6 of the four highest measured constants, those of Nb₂O₅, SrTa₂O₆, LaLuO₃ and a bismuth borate.", "electronic_dielectric_constant": 2.7, "static_dielectric_constant": 9.59, "mean_born_charges_e": {"Al": 2.69, "Ba": 2.63, "O": -1.79, "Si": 3.1}}, "run_times": ["r²SCAN+rVV10 relaxation, perturbation theory with a field and Allen–Feldman sums in our DFT code (98 atoms): 388 s on 16 vCPUs (AMD EPYC)."]}